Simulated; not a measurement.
{"formula": "Na3SiSe4", "space_group": "P2_1/c", "property": "point defect", "of": {"defect": "O on Se's site", "site": ["Se", "4e", 0.3362, 0.2341, 0.4431]}, "method": {"name": "r²SCAN+rVV10 supercell at one k-point, searched from several starting structures in PBEsol, corrected for its size, and set against HSE06's band edges", "program": "VASP 6.6.1, with our DFT code for the band edges and the permittivity, and pydefect 0.10.1 for the correction"}, "notes": ["O₂ is taken as no richer than at 1000 K and 1 bar, and all else is at 0 K.", "An electron that might trap itself beside it wasn't sought. Only the nearest neighbours are listed, so longer bonds may be left out. HSE06 often makes so wide a gap too narrow, by a few tenths of an eV or, in the widest, by over 2 eV, so levels may lie further from one edge or both than is given, and one just inside the true gap may be missed. The edges' error also passes into the formation energies of charged states, and of those with a shallow or localised carrier.", "The remaining notes are on the crystal's structure and ground state.", "The gap in r²SCAN+rVV10 is typically 20 to 30% too narrow, by our tests."], "caution": "Some of these results are doubtful; see the notes after them.", "structure": {"cell": {"a": 7.256, "b": 16.859, "c": 13.624, "beta": 98.96}, "sites": [["Na", "4e", 0.0137, 0.202, 0.2848], ["Na", "4e", 0.0537, 0.5505, 0.7185], ["Na", "4e", 0.2468, 0.0659, 0.5004], ["Na", "4e", 0.2972, 0.6703, 0.9913], ["Na", "4e", 0.4278, 0.6118, 0.4788], ["Na", "4e", 0.4272, 0.1727, 0.7675], ["Si", "4e", 0.1128, 0.2243, 0.0277], ["Si", "4e", 0.3923, 0.5265, 0.231], ["Se", "4e", 0.058, 0.1812, 0.6365], ["Se", "4e", 0.1403, 0.6808, 0.5753], ["Se", "4e", 0.139, 0.5662, 0.1266], ["Se", "4e", 0.1975, 0.1077, 0.1177], ["Se", "4e", 0.3233, 0.0323, 0.8674], ["Se", "4e", 0.3362, 0.2341, 0.4431], ["Se", "4e", 0.4072, 0.5431, 0.8469], ["Se", "4e", 0.4791, 0.1512, 0.2202]], "relaxed_in": "r²SCAN+rVV10", "starting_structure": "a calculated one from the Materials Project"}, "values": {"host_band_gap_eV": 2.73, "stable_charges": [0], "further_charges_may_be_stable": true, "transition_levels": [], "formation_energy_with_fermi_level_at_valence_band_top_eV": {"0": 1.39}, "formation_energy_with_fermi_level_in_mid_gap_eV": 1.39, "growth_for_these_energies": {"favours_the_defect": "most", "chemical_potentials_from_elements_at_0_K_eV": {"O": -3.66, "Se": 0.0}, "in_equilibrium_with": ["solid Na₄SiSe₄ (structure by analogy)", "solid Na₂SiSe₃ (structure by analogy)", "solid SiO₂ from the Materials Project"]}}, "ground_state": {"method": "r²SCAN+rVV10", "program": "our DFT code", "energy_above_hull_meV_per_atom": 1, "magnetic_order": "none"}, "notes_on_the_results": {"notes": ["Charges from +2 to −2 were calculated, in a supercell of 128 atoms whose images lie 14.4 Å apart. There, at one mean-value k-point, away from Γ, VASP relaxed 22 defect structures with PBEsol, and then, with r²SCAN+rVV10, the best at each charge that the defect held. A relaxation stops, often at its first step in the second functional, once it is predicted to gain under 4 meV more in the first or 8 meV in the second, and that gain is counted. One that runs out of steps may have up to 50 meV left. The size correction (after Kumagai and Oba) uses a static permittivity of 8.1 to 8.5 by axis. Of three sites it is on the one that is lowest at a charge of 0, by 0.13 and 0.68 eV in PBEsol. Its other charges were started only there, and on another site its levels may differ. Of the eight sites that Se has, only three were calculated.", "Aligned by the mean electrostatic potential, HSE06's valence-band top lies 0.35 eV below r²SCAN+rVV10's, and its conduction-band bottom 0.35 eV above r²SCAN+rVV10's, whose gap is 2.04 eV with the supercell's settings. Unless it is said below, a deep level stays put while those edges move, so its depth changes by that edge's shift.", "At a charge of 0, it has 1 Si at 1.61 Å, where Se had 1 Si at 2.24 Å, and lies 0.8 Å off the site, and one Na atom has moved 0.9 Å towards the defect's site. At a charge of −1, with one unpaired electron and 84% of the atoms' spin on two Se, it has 1 Si at 1.61 Å, where Se had 1 Si at 2.24 Å, and lies 0.8 Å off the site, and one Na atom has moved 1.0 Å towards the defect's site. At a charge of −2, it has 1 Si at 1.61 Å, where Se had 1 Si at 2.24 Å, and lies 0.8 Å off the site, and one Se atom has moved 1.3 Å away from the defect's site. At a charge of +1 the defect has the localised hole. It is shared by two Se, which close from 3.73 to 3.31 Å and hold 48% and 43% of its orbital.", "The following capture's numbers are only for information, and aren't settled, since the energy of one of its two charges isn't. At a charge of −1 the defect can capture a hole from the valence-band top, which frees 1.71 eV. Its luminescence isn't settled, since with the atoms held the charge of 0 didn't stay on the defect, so these numbers are only for information. The atoms then move, by 6.9 amu^½ Å in mass-weighted distance, and give 1.10 eV to phonons, so the emission peaks at 0.61 eV. Of that relaxation, 0.10 eV is the correction for the cell's size, mostly for the ions' polarisation beyond it. The motion and its forces are only those within the cell. By the forces that set off that motion, the phonons' mean energy is 16 meV, and so the Huang–Rhys factor is 69. That makes the band 0.31 eV wide at half its height in the cold, and 0.57 eV at 300 K. The two states' parabolas cross 0.08 eV up, which is the classical barrier to capture without light. Any error in HSE06's gap passes into these energies.", "At a charge of −1, but for the move of the conduction-band bottom to HSE06's, electrons are bound hardly more deeply than in the perfect crystal, if at all, and may lie on the host. So that charge isn't counted. A hole traps itself beside it by 0.39 eV, and in the perfect crystal by 0.31 eV, so the defect hardly binds it, and the energy and levels at a charge of +1 aren't counted. Whether a charge more negative than 0 is stable isn't known, since that turns on an energy that this method can't give.", "These numbers aren't settled, and are only for information. With the Fermi level at the valence-band top, the formation energy came out at 2.92 eV at a charge of +2, 1.01 eV at +1, 3.10 eV at −1 and 4.83 eV at −2. A localised carrier's energy is from an orbital of the distorted cell without it, and moves with its band edge from r²SCAN to HSE06. Counted from the valence-band top, the runs put the level (+1/0) at 0.39 eV, the level (0/−1) at 1.71 eV and the level (−1/−2) at 1.73 eV."], "on_the_method": {"known_error": "This sort of defect wasn't checked systematically, but donors' levels deeper than 0.1 eV were 0.4 eV from measured ones on average, and anion vacancies' 0.6 eV; formation energies were 0.5 eV off for Schottky and Frenkel pairs, nearly all in halides, and a like calculation of neutral oxygen vacancies was 0.8 eV off."}}, "run_times": {"this_property": ["Our DFT code, r²SCAN single point, 2 runs (64 atoms): 12 s (8 k-points) and 80 s (36 k-points) on 16 vCPUs.", "Our DFT code, r²SCAN single point with band energies, 3 runs (64 atoms): from 56 s (16 k-points, bands at 4 k-points) to 1.8 min (8 k-points, bands at 34 k-points) on 16 vCPUs (Intel Xeon), summing to 4.2 min.", "Our DFT code, HSE06 single point with band energies (64 atoms, 3 k-points, bands at 2 k-points): 11 min on 32 vCPUs (Intel Xeon).", "Our DFT code, r²SCAN DFPT Γ-point phonons, permittivity and Born charges with their ground state (64 atoms, 12 k-points, further k-points of its own for the field's response): 11 min on 16 vCPUs (AMD EPYC).", "pydefect, finite-size charge corrections, 50 runs: 2 to 7 s each on 4 vCPUs (AMD EPYC), summing to 3.1 min.", "Its runs, timed or not, include those on the perfect crystal, and any on an element, but not those behind its hull of competing phases."]}}